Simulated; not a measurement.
{"formula": "Co2Ni13", "space_group": "P-1", "property": "plasma frequency and Fermi velocity", "method": {"name": "r²SCAN", "program": "The DFT code and BoltzTraP2 26.3.1", "known_error": "In our tests on 28 metals, its plasma frequencies missed the measured ones by 13% in the median and were mostly too high, most of all in the magnets Fe and FeSn, at 1.7 and 2.6 times the measured."}, "notes": ["The sums over the Fermi surface are at 300 K, without spin–orbit coupling. The plasma frequency is Drude's, unscreened. All electrons are taken to have one mean free path λ, which isn't calculated. Correlations that make electrons heavier are left out.", "These are the figures of the magnetic order that is given, and can change much with that order.", "The remaining notes are on the crystal's structure and ground state.", "r²SCAN puts the magnetic metals Cr, Fe and Co too low in energy beside many of their compounds, so one that has been made can seem unstable, most of all where that element is among its competing phases.", "r²SCAN can give a metal moments that are too large, or that the real one lacks, and can choose the wrong order."], "caution": "Some of these results are doubtful; see the notes after them.", "structure": {"cell": {"a": 4.259, "b": 6.026, "c": 6.505, "alpha": 107.63, "beta": 96.39, "gamma": 90.19}, "sites": [["Co", "2i", 0.0659, 0.1322, 0.4033], ["Ni", "1a", 0, 0, 0], ["Ni", "2i", 0.1319, 0.2675, 0.8012], ["Ni", "2i", 0.2007, 0.3989, 0.2011], ["Ni", "2i", 0.2653, 0.5342, 0.6003], ["Ni", "2i", 0.3343, 0.6672, 0.9991], ["Ni", "2i", 0.401, 0.7999, 0.3999], ["Ni", "2i", 0.4663, 0.9344, 0.7998]], "relaxed_in": "r²SCAN", "starting_structure": "a calculated one from the Alexandria database"}, "values": {"plasma_frequency_eV": 6.08, "rms_fermi_velocity_1e5_m_per_s": 3.83, "resistivity_times_mean_free_path_1e-16_ohm_m2": 7.63, "lowest_plasma_frequency_eV": 6.01, "highest_plasma_frequency_eV": 6.18, "resistivity_times_mean_free_path_along_best_axis_1e-16_ohm_m2": 7.13, "resistivity_times_mean_free_path_along_worst_axis_1e-16_ohm_m2": 8.17, "spin_polarisation_of_current_percent": 68}, "ground_state": {"method": "r²SCAN", "program": "dft", "energy_above_hull_meV_per_atom": 8, "magnetic_order": "ferromagnetic"}, "notes_on_the_results": {"notes": ["The plasma frequency is 6.18 eV at 4° from b, 6.05 at 18° from a and 6.01 at 18° from the normal to the ab plane, with a root mean square of 6.08.", "The resistivity times λ is 7.13 × 10⁻¹⁶ Ω m² at 15° from b, 7.67 at 14° from a and 8.17 at 5° from the normal to the ab plane, with a harmonic mean of 7.63.", "The mean plasma frequency is 5.57 eV for the majority spin and 2.43 eV for the minority spin, which add in squares. In these sums the two spins have 0.14 and 0.88 states per eV and atom, with root-mean-square velocities of 9.44 and 1.65 × 10⁵ m/s. With one relaxation time, the current's spin polarisation is 68%, in favour of the majority spin.", "A check of the slopes at some points suggests that the interpolation makes the plasma frequency about 3% too low."]}, "run_times": {"this_property": ["r²SCAN single point with band energies, 101 runs (15 atoms, 576 k-points, spin-polarised): from 75 s (bands at 260 k-points) to 2.6 min (bands at 261 k-points) on 16 vCPUs (AMD EPYC), summing to 3.1 h.", "BoltzTraP2, band interpolation and Boltzmann transport, 3 runs (15 atoms): from 38 s (28 bands, 246 irreducible k-points) to 57 s (29 bands, 1,860 irreducible k-points) on 4 vCPUs (AMD EPYC), summing to 2.3 min.", "BoltzTraP2, band interpolation and Boltzmann transport, 2 runs (15 atoms, 29 bands): 1.8 min (5,458 irreducible k-points) and 12 min (15,687 irreducible k-points) on 32 vCPUs.", "Together these used 57 vCPU-hours."]}}